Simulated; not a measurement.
{"formula": "CuFe2O4", "space_group": "P4_122", "property": "magnetic ground state among collinear orders", "method": {"name": "r²SCAN+U (U = 3 eV on Cu and 2.5 eV on Fe)", "program": "dft", "known_error": "On oxides and halides with a U in our tests, it told rightly whether a magnet has a net moment or is an antiferromagnet in 158 of 184, missed measured ordered moments by 0.3 μB on average, and gave an order to 10 of 11 that really have none. Its competing phases and elements may have used any of our builds. Put on one zero, their energies agreed within 0.13 meV per atom in nine of ten, but about one magnetic run in fifty ended in another state."}, "notes": ["The moments are spins alone, and a site's is that within a sphere whose radius is about 0.4 of its atom's shortest bond.", "A label such as Fe1 counts that element's sites, in the structure's order.", "In our tests on ten oxides and oxychlorides of divalent Cu, the gap in r²SCAN with a U missed measured ones by 0.4 eV on average, and was from 1.0 too narrow to 0.4 too wide.", "Where Cu is beyond divalent, the gap and the moments can be false: r²SCAN with a U gave both to LaCuO₃, whose films are paramagnetic metals (Wang et al., arXiv:2504.07369, 2025)."], "caution": "Some of these results are doubtful; see the notes after them.", "structure": {"cell": {"a": 5.813, "c": 8.764}, "sites": [["Cu", "4a", 0, 0.247, 0], ["Fe", "4b", 0.5, 0.2427, 0], ["Fe", "4c", 0.2514, 0.2514, 0.375], ["O", "8d", 0.0179, 0.2524, 0.7397], ["O", "8d", 0.2531, 0.4871, 0.9904]], "relaxed_in": "r²SCAN+U (U = 3 eV on Cu and 2.5 eV on Fe)", "starting_structure": "a calculated one from the Open Quantum Materials Database"}, "values": {"magnetic_order": "ferrimagnetic", "kind_of_order_is_decided_in_this_method": true, "net_moment_μB_per_formula_unit": 1.0, "magnetisation_T": 0.16, "site_moments_μB": {"Cu": 0.68, "Fe1": 3.9, "Fe2": -3.71, "O2": 0.11}, "list_of_orders": [{"order": "the ground state's order (spins opposed in none of the Cu–Fe1 pairs at 2.93 Å, none of the Cu–Cu pairs at 2.99 Å and all of the Fe1–Fe2 pairs at 3.42 Å)", "energy_meV_per_magnetic_atom": -176}, {"order": "spins opposed in half of the Cu–Fe1 pairs at 2.93 Å, half of the Cu–Cu pairs at 2.99 Å and all of the Fe1–Fe2 pairs at 3.42 Å", "energy_meV_per_magnetic_atom": -150}, {"order": "spins opposed in 1/4 of the Cu–Fe1 pairs at 2.93 Å, none of the Cu–Cu pairs at 2.99 Å and 3/4 of the Fe1–Fe2 pairs at 3.42 Å", "energy_meV_per_magnetic_atom": -139}, {"order": "spins opposed in all of the Cu–Fe1 pairs at 2.93 Å, none of the Cu–Cu pairs at 2.99 Å and all of the Fe1–Fe2 pairs at 3.42 Å", "energy_meV_per_magnetic_atom": -124}, {"order": "Cu opposed to Fe (spins opposed in all of the Cu–Fe1 pairs at 2.93 Å, none of the Cu–Cu pairs at 2.99 Å and none of the Fe1–Fe2 pairs at 3.42 Å)", "energy_meV_per_magnetic_atom": -30}, {"order": "parallel spins", "energy_meV_per_magnetic_atom": 0}]}, "measured": ["Measured on CuFe2O4 (tetragonal spinel, I41/amd): saturation magnetisation 0.17 T (298 K, slow cooled).", "Measured on CuFe2O4 (spinel, Fd-3m): saturation moment per atom 0.186 μB (from saturation magnetisation).", "Measured on CuFe2O4 (spinel, Fd-3m): saturation moment per atom 0.186 μB (0 K)."], "ground_state": {"method": "r²SCAN+U", "program": "dft", "energy_above_hull_meV_per_atom": 32}, "notes_on_the_results": {"notes": ["By their coarse meshes of k-points, the list's energies can be several meV off.", "Spins are parallel out to 3.05 Å, and opposed in all of the Fe1–Fe2 pairs at 3.40 Å and in all of the Cu–Fe2 pairs at 3.42 Å.", "This is the lowest state found from 62 collinear starts. The list's distances and energies, per Cu or Fe atom, are from rougher runs with fewer k-points, on the structure relaxed from parallel spins. With the two compared states relaxed and with the full k-points, this state lies 186 meV per Cu or Fe atom below parallel spins. The list leaves out further states, from −136 up.", "The electrons with a U may settle in several states, and this is the lowest that a search found in this cell."]}}